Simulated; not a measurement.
{"formula": "CaFe2As2", "space_group": "I4/mmm", "property": "Bader charges", "method": {"name": "r²SCAN, with Bader's analysis of the density", "program": "our DFT code", "known_error": "In our tests on over 100 crystals, our DFT code's and VASP's mean charges of an element differed by 0.01 e in the median, and by about 0.3 e at most, in perchlorates, where our DFT code's match a calculation with all the electrons."}, "notes": ["A Bader charge is not an oxidation state: in a salt it's usually smaller, and in an alloy it also counts how the atoms share the space.", "Our own script averages the atoms' charges, and gives any maximum of the density on a bond between two like atoms of a non-metal or metalloid to those atoms.", "Electrons between the atoms, as in an electride, count as an atom's unless the density has a maximum there.", "The remaining notes are on the crystal's structure and ground state.", "r²SCAN puts the magnetic metals Cr, Fe and Co too low in energy beside many of their compounds, so one that has been made can seem unstable, most of all where that element is among its competing phases.", "In square sheets of Fe in tetrahedra, r²SCAN gives moments that are too large, and often a gap. Real crystals with such sheets are mostly metals, with smaller moments or, as in FeSe and LiFeAs, no magnetic order.", "r²SCAN can give a metal moments that are too large, or that the real one lacks, and can choose the wrong order."], "caution": "The crystal's structure or ground state is in some doubt; see the notes after the results.", "values": {"mean_charges_e": {"Ca": 1.46, "Fe": 0.46, "As": -1.2}, "mean_basin_volumes_Å3": {"Ca": 14.4, "Fe": 12.9, "As": 26.3}}, "structure": {"cell": {"a": 3.896, "c": 12.244}, "sites": [["Ca", "2a", 0, 0, 0], ["Fe", "4d", 0, 0.5, 0.25], ["As", "4e", 0, 0, 0.3672]], "relaxed_in": "r²SCAN", "starting_structure": "a calculated one from the Materials Project"}, "ground_state": {"method": "r²SCAN", "program": "our DFT code", "energy_above_hull_meV_per_atom": 7, "magnetic_order": "antiferromagnetic"}, "notes_on_the_results": {"notes": ["The remaining notes are on the crystal's structure and ground state.", "In its magnetic order, a distortion strains the crystal by up to 2.1%, which is averaged out in the structure that is given."]}, "run_times": {"this_property": ["Our DFT code, r²SCAN single point with Bader charges (10 atoms, 504 k-points, spin-polarised): 26 s on 16 vCPUs (AMD EPYC)."]}}